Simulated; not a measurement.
{"formula": "CeZrTaN3", "space_group": "P2_1/m", "property": "relaxed structure and formation energy", "method": {"name": "r²SCAN", "program": "dft", "known_error": "On compounds other than oxides and halides in our tests, it missed measured formation enthalpies by 0.06 eV per atom and volumes by 1.6% on average. Its competing phases and elements may have used any of our builds. Put on one zero, their energies agreed within 0.13 meV per atom in nine of ten, but about one magnetic run in fifty ended in another state."}, "notes": ["A learned potential took the relaxation's first steps, and DFT finished it. No distortion of lower symmetry was looked for, except any that an order of spins or orbitals brings, so the crystal may be unstable against one.", "The values with spin–orbit coupling rest on a further run, with no atom moved. All the others leave it out.", "The hull is built from a list of measured and predicted phases of these elements, in the same method. Most of those were relaxed by a learned potential and then loosely by DFT, which in a few left the potential's cell as it was.", "In our tests the cohesive energies of 22 transition metals missed by 0.4 eV per atom on average, and a compound carries its elements' errors in proportion.", "The states at the Fermi level are averaged over about 0.1 eV.", "A label such as N1 counts that element's sites, in the structure's order.", "The formation energy is relative to fcc Ce, ω-Zr (lower in r²SCAN than its usual form), bcc Ta and N₂ molecules.", "Our list of phases has no other structure of this formula, so none was compared.", "r²SCAN leaves the 4f electron of trivalent Ce at the Fermi level, which can make an insulator a metal. A partly filled 4f shell has several states in r²SCAN, and a calculation can end in one that is up to 0.1 eV per atom above the lowest."], "structure": {"cell": {"a": 5.666, "b": 3.272, "c": 8.487, "beta": 103.17}, "sites": [["Ce", "2e", 0.1439, 0.25, 0.1902], ["Zr", "2e", 0.7326, 0.25, 0.4506], ["Ta", "2e", 0.3776, 0.25, 0.8629], ["N", "2e", 0.0617, 0.25, 0.6614], ["N", "2e", 0.5411, 0.25, 0.6576], ["N", "2e", 0.7497, 0.25, 0.0108]], "relaxed_in": "r²SCAN", "before_relaxation": {"source": "a calculated one from the Alexandria database", "space_group": "P2_1/m", "cell": {"a": 5.683, "b": 3.288, "c": 8.533, "beta": 103.01}, "sites": [["Ce", "2e", 0.1435, 0.25, 0.1902], ["Zr", "2e", 0.7328, 0.25, 0.4515], ["Ta", "2e", 0.3762, 0.25, 0.8626], ["N", "2e", 0.0616, 0.25, 0.6629], ["N", "2e", 0.542, 0.25, 0.6591], ["N", "2e", 0.7484, 0.25, 0.0108]]}}, "values": {"formation_energy_eV_per_atom": -1.699, "energy_above_hull_meV_per_atom": 2, "cohesive_energy_eV_per_atom": 7.03, "band_gap_eV": 0.0, "states_at_fermi_level_per_eV_per_atom": 0.31, "unenhanced_sommerfeld_coefficient_mJ_per_K2_per_mol_of_atoms": 0.73, "density_g_per_cm3": 9.85, "volume_Å3_per_atom": 12.77, "magnetic_order": "none", "formation_energy_with_spin_orbit_eV_per_atom": -1.7, "band_gap_with_spin_orbit_eV": 0.0, "states_at_fermi_level_with_spin_orbit_per_eV_per_atom": 0.31, "dimensions_of_bonding": 3, "is_polar": false, "nearest_neighbours_Å": {"Ta–N": 2.15, "Zr–N": 2.27, "Ce–N": 2.4}, "neighbours": {"Ce": "7 N at 2.40 to 2.55 Å, 4 Ce (2 at 3.27 and 2 at 3.65 Å), 5 Ta (2 at 3.28, 2 at 3.32 and 1 at 3.34 Å) and 4 Zr (2 at 3.39 and 2 at 3.56 Å)", "Zr": "6 N (2 at 2.27, 2 at 2.30 and 2 at 2.33 Å), 2 Ta at 3.06 Å, 6 Zr (2 at 3.27, 2 at 3.37 and 2 at 3.38 Å) and 4 Ce (2 at 3.39 and 2 at 3.56 Å) [ZrN₆ trigonal prism]", "Ta": "5 N at 2.15 to 2.19 Å, 4 Ta (2 at 2.92 and 2 at 3.27 Å), 2 Zr at 3.06 Å and 5 Ce (2 at 3.28, 2 at 3.32 and 1 at 3.34 Å)", "N1": "1 Ta at 2.18 Å, 3 Zr (1 at 2.27 and 2 at 2.33 Å) and 2 Ce at 2.51 Å", "N2": "1 Ta at 2.15 Å, 3 Zr (1 at 2.27 and 2 at 2.30 Å) and 2 Ce at 2.55 Å", "N3": "3 Ta (2 at 2.17 and 1 at 2.19 Å) and 3 Ce (1 at 2.40 and 2 at 2.53 Å)"}, "lowest_mixture_of_other_formulas": [{"formula": "CeTaN2", "space_group": "Pnma", "share_of_atoms": 0.667, "formation_energy_eV_per_atom": -1.575, "structure_is_by_analogy": true}, {"formula": "ZrN", "space_group": "P6_3/mmc", "share_of_atoms": 0.333, "formation_energy_eV_per_atom": -1.953, "structure_is_from": "our own calculations"}], "energy_above_that_mixture_meV_per_atom": 2}, "notes_on_the_results": {"notes": ["Through its 7 N, Ce shares faces with 2 Ce, edges with 2 Ce, 4 Zr and 5 Ta, and corners with 4 Zr and 3 Ta. Through its 6 N, Zr shares edges with 4 Ce, 6 Zr and 2 Ta, and corners with 4 Ce and 2 Ta. Through its 5 N, Ta shares edges with 5 Ce, 2 Zr and 2 Ta, and corners with 3 Ce, 2 Zr and 2 Ta (Ta–N–Ta 98°).", "The ZrN in the mixture lies 16 meV per atom below a measured form, which is in space group Fm-3m (COD 1538058).", "No lower state came from starting with parallel or opposed spins."]}, "run_times": {"relaxation_and_ground_state": ["The learned potential PET-MAD, first guess at the structure, which DFT may not use (12 atoms): 10 s on 4 vCPUs (AMD EPYC).", "r²SCAN single point, 4 runs (12 atoms): from 21 s (224 k-points, light settings) to 29 s (60 k-points, spin-polarised) on 4 vCPUs (Intel Xeon), summing to 96 s.", "r²SCAN single point, 9 runs: from 12 s (12 atoms, 224 k-points, spin-polarised, light settings) to 35 s (24 atoms, 126 k-points, spin-polarised, light settings) on 16 vCPUs, summing to 3.0 min.", "r²SCAN relaxation (12 atoms, 280 k-points, 7 steps): 16 s on 16 vCPUs (Intel Xeon).", "r²SCAN single point with band energies (12 atoms, 288 k-points, bands at 396 k-points): 19 s on 16 vCPUs (Intel Xeon).", "r²SCAN single point with density of states (12 atoms, 120 k-points, 960-point k-mesh for the density of states): 20 s on 16 vCPUs (Intel Xeon).", "r²SCAN+SOC single point with density of states (12 atoms, 120 k-points, 960-point k-mesh for the density of states): 81 s on 16 vCPUs (Intel Xeon).", "Together these used 92 vCPU-minutes."]}}